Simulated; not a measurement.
{"formula": "Ti5Ta4Nb", "space_group": "C2/m", "property": "electric field gradients and quadrupole couplings", "method": {"name": "r²SCAN", "program": "dft", "known_error": "In our tests on 74 crystals, none a known magnet or with a U, 83 quadrupole couplings lay typically 10% from the measured ones, but small ones can be far off, and in four salts with nearly degenerate d orbitals Fe's Mössbauer splittings were mostly 1.6 to 3 times too large."}, "notes": ["The gradients are for atoms at rest. Vzz is the tensor's principal value of largest size. A coupling is the size of eQVzz/h, for the isotope's tabulated quadrupole moment Q (Stone, IAEA, INDC(NDS)-0833, 2021). A site's number counts its element's sites in the structure's order.", "Spin–orbit coupling is left out, which can move the gradients at and beside Ta. In our tests it moved some heavy elements' by next to nothing, and Bi's in Bi₂Se₃ by over half.", "The gradients are those of the magnetic state, whose order, uneven filling of the orbitals or slight distortion can give a site a gradient or an asymmetry that the structure's symmetry forbids. Where it makes a site's atoms differ, the largest is given. An NQR line leaves out the hyperfine field of that order, which would split it.", "The remaining notes are on the crystal's structure and ground state.", "r²SCAN can give a metal moments that are too large, or that the real one lacks, and can choose the wrong order."], "caution": "Some of these results are doubtful; see the notes after them.", "values": {"sites": {"Ti1": {"Vzz_1e21_V_per_m2": -1.63, "asymmetry": 0.6, "isotope": "49Ti", "quadrupole_coupling_size_MHz": 9.76, "highest_NQR_line_MHz": 2.01}, "Ti2": {"Vzz_1e21_V_per_m2": -2.24, "asymmetry": 0.77, "isotope": "49Ti", "quadrupole_coupling_size_MHz": 13.4, "highest_NQR_line_MHz": 2.68}, "Ti3": {"Vzz_1e21_V_per_m2": -1.06, "asymmetry": 0.65, "isotope": "49Ti", "quadrupole_coupling_size_MHz": 6.31, "highest_NQR_line_MHz": 1.29}, "Ta1": {"Vzz_1e21_V_per_m2": 5.31, "asymmetry": 0.44, "isotope": "181Ta", "quadrupole_coupling_size_MHz": 407, "highest_NQR_line_MHz": 85.5}, "Ta2": {"Vzz_1e21_V_per_m2": -5.13, "asymmetry": 0.94, "isotope": "181Ta", "quadrupole_coupling_size_MHz": 393, "highest_NQR_line_MHz": 76.2}, "Nb": {"Vzz_1e21_V_per_m2": 3.14, "asymmetry": 0.34, "Vzz_axis": "at 68° to its shortest bond (to Ta)", "isotope": "93Nb", "quadrupole_coupling_size_MHz": 24.3, "highest_NQR_line_MHz": 4.01}}}, "structure": {"cell": {"a": 16.562, "b": 3.3, "c": 6.588, "beta": 100.65}, "sites": [["Ti", "2a", 0, 0, 0], ["Ti", "4i", 0.196, 0, 0.084], ["Ti", "4i", 0.3973, 0, 0.6937], ["Ta", "4i", 0.2031, 0, 0.6077], ["Ta", "4i", 0.4027, 0, 0.2155], ["Nb", "2c", 0, 0, 0.5]], "relaxed_in": "r²SCAN", "starting_structure": "a calculated one from the Alexandria database"}, "ground_state": {"method": "r²SCAN", "program": "dft", "energy_above_hull_meV_per_atom": 74, "magnetic_order": "antiferromagnetic"}, "notes_on_the_results": {"notes": ["By Löwdin's projections, Nb's d orbitals hold 4.61 electrons, and dxy + dx²−y² − (dxz + dyz)/2 − dz² is +0.06, with z along the axis of Vzz. These counts move charge from anions to cations, so they compare only between sites with like neighbours, and to about 0.03 electron. A positive imbalance makes Vzz more positive, but uneven p orbitals, which aren't counted, often outweigh it.", "At Ti1, Ti2, Ti3, Ta1 and Ta2, a coarser mesh of k-points may change the gradient by up to a quarter, or by 0.04 × 10²¹ V/m² where it is small.", "Where the asymmetry is near 1, Vzz's sign and axis say little.", "The remaining notes are on the crystal's structure and ground state.", "In its magnetic order, a distortion strains the crystal by up to 0.3% and shifts atoms by up to 0.02 Å, which is averaged out in the structure that is given."]}, "run_times": {"this_property": ["r²SCAN single point with electric field gradients, 2 runs (20 atoms, spin-polarised): 2.9 min (280 k-points) and 5.5 min (630 k-points) on 16 vCPUs (AMD EPYC).", "r²SCAN single point (20 atoms, 288 k-points, spin-polarised): 3.2 min on 16 vCPUs (AMD EPYC).", "Together these used 3.1 vCPU-hours."]}}